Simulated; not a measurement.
{"formula": "CeMn2GeN", "space_group": "Cmcm", "property": "magnetic ground state among collinear orders", "method": {"name": "r²SCAN", "program": "dft", "known_error": "On compounds of Ce, Yb and the actinides in our tests, it told rightly whether a magnet has a net moment or is an antiferromagnet in 29 of 41, and gave moments to 30 of 43 that have no magnetic order. Its competing phases and elements may have used any of our builds. Put on one zero, their energies agreed within 0.13 meV per atom in nine of ten, but about one magnetic run in fifty ended in another state."}, "notes": ["The moments are spins alone, and a site's is that within a sphere whose radius is about 0.4 of its atom's shortest bond.", "The polarisation is averaged over about 0.1 eV.", "Moments that are too large can reverse the polarisation's sign, as they do in iron.", "r²SCAN leaves the 4f electron of trivalent Ce at the Fermi level, which can make an insulator a metal. A partly filled 4f shell has several states in r²SCAN, and a calculation can end in one that is up to 0.1 eV per atom above the lowest.", "In our tests r²SCAN made most magnetic metals' net moments too large, a few by over half. A weak moment can be several times too large, and even a large one may not be real.", "r²SCAN's large moments on Mn made several metals' volumes over 5% too large in our tests.", "The moment on Ce is the spin alone, without the orbital moment, which opposes the spin and is usually larger."], "caution": "Some of these results are doubtful; see the notes after them.", "values": {"magnetic_order": "ferrimagnetic", "kind_of_order_is_decided_in_this_method": false, "net_moment_μB_per_formula_unit": 1.0, "magnetisation_T": 0.14, "site_moments_μB": {"Ce": 0.91, "Mn": [3.02, -3.02]}, "list_of_orders": [{"order": "the ground state's order (spins opposed in all of the Mn–Mn pairs at 2.84 Å, all at 2.90 Å, all at 3.82 Å, none at 3.86 Å and half of the Ce–Mn pairs at 3.27 Å)", "energy_meV_per_magnetic_atom": -143}, {"order": "spins opposed in none of the Mn–Mn pairs at 2.84 Å, all at 2.90 Å, all at 3.82 Å, none at 3.86 Å and none of the Ce–Mn pairs at 3.27 Å", "energy_meV_per_magnetic_atom": -124}, {"order": "spins opposed in all of the Mn–Mn pairs at 2.84 Å, all at 2.90 Å, none at 3.82 Å, none at 3.86 Å and half of the Ce–Mn pairs at 3.27 Å", "energy_meV_per_magnetic_atom": -63}, {"order": "parallel spins", "energy_meV_per_magnetic_atom": 0}, {"order": "Ce opposed to Mn (spins opposed in none of the Mn–Mn pairs at 2.84 Å, none at 2.90 Å, none at 3.82 Å, none at 3.86 Å and all of the Ce–Mn pairs at 3.27 Å)", "energy_meV_per_magnetic_atom": 2.4}]}, "structure": {"cell": {"a": 3.857, "b": 11.45, "c": 7.323}, "sites": [["Ce", "4c", 0, 0.4592, 0.25], ["Mn", "8f", 0, 0.1628, 0.0564], ["Ge", "4c", 0, 0.7334, 0.25], ["N", "4a", 0, 0, 0]], "relaxed_in": "r²SCAN", "starting_structure": "a calculated one from the Alexandria database"}, "ground_state": {"method": "r²SCAN", "program": "dft", "energy_above_hull_meV_per_atom": 0}, "notes_on_the_results": {"notes": ["By their coarse meshes of k-points, the list's energies can be several meV off.", "The magnetic order is undecided, since the lowest states are too close to rank with confidence. One of them has opposed spins and no net moment, and the values are for another. Mn spins are opposed in all of the Mn–Mn pairs at 2.84 Å and in all at 2.90 Å. The pairs of Mn spins that N bridges at over 140° are Mn–N–Mn at 3.82 Å (180°), all opposed.", "This is the lowest state found from 33 collinear starts. The list's distances and energies, per Ce or Mn atom, are from rougher runs with fewer k-points, on one structure close to the final one. With the two compared states relaxed and with the full k-points, this state lies 96 meV per Ce or Mn atom below the state that parallel spins led to. Some spins of a parallel start turned over by themselves, so there is no relaxed parallel state to compare with. The list leaves out further states, from −18.8 up.", "In its magnetic order, a distortion shifts atoms by up to 0.01 Å, which is averaged out in the structure that is given.", "The minority spin has a gap of 0.14 eV, with the Fermi level within 0.05 eV of its upper edge.", "The ground state's bands, in r²SCAN, touch or overlap only slightly, and that functional can close a real gap."]}}